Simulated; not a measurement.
{"formula": "CuAlTeS", "space_group": "Cc", "property": "band gap under pressure", "method": {"name": "r²SCAN, from cells of slightly less and more volume with the shape and atoms relaxed, at 0 K", "program": "dft", "known_error": "In our tests of r²SCAN on nine mostly stiff crystals without moments, the gap's dE/d ln V was on average 1.0 eV from the measured one and its dE/dP 7 meV per GPa, though a soft crystal's error per GPa can be many times that."}, "notes": ["The slopes leave out spin–orbit coupling, which can change them.", "The remaining notes are on the crystal's structure and ground state.", "r²SCAN puts Cu's and Ag's filled d levels too high, so such a compound's gap is typically 0.6 to 1.1 eV too narrow, and can close."], "caution": "Some of these results are doubtful; see the notes after them.", "values": {"gap_slope_with_pressure_meV_per_GPa": null, "gap_slope_with_log_volume_eV": null, "least_direct_gap_slope_with_log_volume_eV": null, "hydrostatic_bulk_modulus_GPa": 69.3}, "structure": {"cell": {"a": 8.003, "b": 8.001, "c": 6.83, "beta": 124.73}, "sites": [["Cu", "4a", 0, 0.1511, 0], ["Al", "4a", 0.0449, 0.3941, 0.4986], ["Te", "4a", 0.148, 0.121, 0.7497], ["S", "4a", 0.15, 0.3788, 0.249]], "relaxed_in": "r²SCAN", "starting_structure": "a calculated one from the Open Quantum Materials Database"}, "ground_state": {"method": "r²SCAN", "program": "dft", "energy_above_hull_meV_per_atom": 45, "band_gap_eV": 1.82, "band_gap_with_spin_orbit_eV": 1.8, "magnetic_order": "none"}, "notes_on_the_results": {"notes": ["With 2% less and more volume (steps of 0.02 in ln V), and the shape and atoms relaxed, the pressure changes by +1.45 and −1.32 GPa, which is a bulk modulus of 69.3 GPa. Each 1% of volume changes a by 0.36%, b by 0.37% and c by 0.29%, and the angles too.", "The r²SCAN gap changes by +24 meV when squeezed and by −107 meV when stretched. Those make no single slope. The squeezed side alone gives a dE/d ln V of −1.19 eV and the stretched side −5.35, and neither counts as a result.", "The least direct gap changes by +24 meV when squeezed and by −107 meV when stretched. Those make no single slope. The squeezed side alone gives a dE/d ln V of −1.19 eV and the stretched side −5.35, and neither counts as a result."]}, "run_times": {"this_property": ["r²SCAN relaxation in a fixed cell, 7 runs (8 atoms, 245 k-points): from 12 s (2 steps) to 23 s (4 steps) on 16 vCPUs (AMD EPYC), summing to 2.0 min.", "r²SCAN single point with band energies, 3 runs (8 atoms, 60 k-points): from 18 s (bands at 73 k-points) to 18 s (bands at 59 k-points) on 4 vCPUs (AMD EPYC), summing to 54 s.", "Together these used 36 vCPU-minutes."]}}